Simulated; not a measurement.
{"formula": "HfSiO4", "space_group": "I4_1/amd", "property": "effective masses", "method": {"name": "r²SCAN without spin–orbit coupling or phonons, as the bare bands' conductivity masses, averaged over each edge's carriers at 300 K", "program": "The DFT code and BoltzTraP2 26.3.1", "known_error": "In our tests against HSE06 with spin–orbit coupling, r²SCAN's mean masses were 8% off for the electrons of 12 semiconductors and 13% off for the holes of nine, which were mostly too light."}, "notes": ["A carrier's mass is the harmonic mean over directions.", "The distance to the next band is the least at one k-point, among the states within 0.1 eV of the edge.", "Coordinates of k are in the reciprocal axes of the conventional cell.", "The remaining notes are on the crystal's structure and ground state.", "The gap in r²SCAN is typically 20 to 30% too narrow, by our tests."], "structure": {"origin_choice": 2, "cell": {"a": 6.582, "c": 5.971}, "sites": [["Hf", "4a", 0, 0.75, 0.125], ["Si", "4b", 0, 0.25, 0.375], ["O", "16h", 0, 0.0654, 0.1949]], "relaxed_in": "r²SCAN", "starting_structure": "a measured one from the Crystallography Open Database"}, "values": {"electron_mass_mₑ": 2.4, "electron_masses_by_direction_mₑ": {"in the ab plane": 1.7, "along c": 17}, "electron_density_of_states_mass_mₑ": 10, "effective_density_of_conduction_states_at_300_K_per_cm3": 8.3e+20, "conduction_bottom_at": "near k = (0.53, 0.43, 0.47)", "distance_to_the_next_conduction_band_eV": 0.0, "hole_mass_mₑ": 2.4, "hole_masses_by_direction_mₑ": {"in the ab plane": 1.9, "along c": 6.1}, "hole_density_of_states_mass_mₑ": 3.5, "effective_density_of_valence_states_at_300_K_per_cm3": 1.6e+20, "valence_top_at": "Γ", "distance_to_the_next_valence_band_eV": 0.18}, "ground_state": {"method": "r²SCAN", "program": "dft", "energy_above_hull_meV_per_atom": 0, "magnetic_order": "none"}, "run_times": {"this_property": ["r²SCAN single point with band energies, 3 runs (12 atoms, 4×4×4 k-mesh): from 6 s (bands at 2 k-points) to 12 s (bands at 59 k-points) on 4 vCPUs (Intel Xeon), summing to 26 s.", "r²SCAN single point with band energies, 4 runs (12 atoms, 4×4×4 k-mesh): from 6 s (bands at 274 k-points) to 13 s (bands at 320 k-points) on 16 vCPUs (AMD EPYC), summing to 33 s.", "BoltzTraP2, band interpolation and Boltzmann transport (12 atoms, 5 bands, 567 irreducible k-points): 28 s on 4 vCPUs (AMD EPYC).", "Together these used 12 vCPU-minutes."]}}